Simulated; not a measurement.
{"formula": "LaPd4CuZn2", "space_group": "R-3m", "property": "plasma frequency and Fermi velocity", "method": {"name": "r²SCAN", "program": "The DFT code and BoltzTraP2 26.3.1", "known_error": "In our tests on 28 metals, its plasma frequencies missed the measured ones by 13% in the median and were mostly too high, most of all in the magnets Fe and FeSn, at 1.7 and 2.6 times the measured."}, "notes": ["BoltzTraP2 interpolated the bands from 1118 irreducible k-points. The sums over the Fermi surface are at 300 K, without spin–orbit coupling. The plasma frequency is Drude's, unscreened. All electrons are taken to have one mean free path λ, which isn't calculated. Correlations that make electrons heavier are left out."], "values": {"plasma_frequency_eV": 4.4, "rms_fermi_velocity_1e5_m_per_s": 5.62, "resistivity_times_mean_free_path_1e-16_ohm_m2": 15.0, "lowest_plasma_frequency_eV": 4.37, "highest_plasma_frequency_eV": 4.47, "resistivity_times_mean_free_path_along_best_axis_1e-16_ohm_m2": 14.9, "resistivity_times_mean_free_path_along_worst_axis_1e-16_ohm_m2": 15.0}, "structure": {"cell": {"a": 4.263, "c": 25.832}, "sites": [["La", "3a", 0, 0, 0], ["Pd", "6c", 0, 0, 0.1303], ["Pd", "6c", 0, 0, 0.4026], ["Cu", "3b", 0, 0, 0.5], ["Zn", "6c", 0, 0, 0.233]], "relaxed_in": "r²SCAN", "starting_structure": "a calculated one from the Alexandria database"}, "ground_state": {"method": "r²SCAN", "program": "dft", "energy_above_hull_meV_per_atom": 85, "magnetic_order": "none"}, "notes_on_the_results": {"notes": ["The plasma frequency is 4.37 eV in the ab plane and 4.47 along c, with a root mean square of 4.40. On their own k-mesh, these sums have 0.40 states per eV and atom at the Fermi level.", "The resistivity times λ is 15.0 × 10⁻¹⁶ Ω m² in the ab plane and 14.9 along c, with a harmonic mean of 15.0."]}, "run_times": {"this_property": ["r²SCAN single point with band energies (8 atoms, 392 k-points, bands at 66 k-points): 26 s on 4 vCPUs (Intel Xeon).", "r²SCAN single point with band energies, 6 runs (8 atoms, 392 k-points): from 12 s (bands at 169 k-points) to 27 s (bands at 320 k-points) on 16 vCPUs (Intel Xeon), summing to 2.2 min.", "BoltzTraP2, band interpolation and Boltzmann transport, 4 runs (8 atoms, 5 bands): from 7 s (66 irreducible k-points) to 12 s (1,118 irreducible k-points) on 4 vCPUs (Intel Xeon), summing to 34 s.", "Together these used 39 vCPU-minutes."]}}